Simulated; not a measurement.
{"formula": "MgAl2S4", "space_group": "R-3m", "property": "point defect", "of": {"defect": "interstitial H"}, "method": {"name": "HSE06 supercell at one k-point, with the atoms held where r²SCAN+rVV10 left them after a search in PBEsol, and corrected for its size", "program": "VASP 6.6.1, with our DFT code for the band gap and the permittivities, and pydefect 0.10.1 for the correction", "known_error": "Hydrogen's levels were 0.09 eV from measured ones on average in eight semiconductors."}, "notes": ["Charges from +1 to −1 were calculated, in a supercell of 49 atoms whose images lie 9.8 Å apart. There, at one mean-value k-point, away from Γ, VASP relaxed twelve defect structures with PBEsol, and then, with r²SCAN+rVV10, the best at each charge that the defect held. A relaxation stops, often at its first step in the second functional, once it is predicted to gain under 4 meV more in the first or 8 meV in the second, and that gain is counted. One that runs out of steps may have up to 50 meV left. The size correction (after Kumagai and Oba) uses a static permittivity of 5.8 to 8.6 by axis.", "Only its likeliest places were calculated, so a lower one may have been missed. Only the nearest neighbours are listed, so longer bonds may be left out.", "The remaining notes are on the crystal's structure and ground state.", "The gap in r²SCAN+rVV10 is typically 20 to 30% too narrow, by our tests."], "caution": "Some of these results are doubtful; see the notes after them.", "values": {"host_band_gap_eV": 2.98, "stable_charges": [1, -1], "transition_levels": [{"charges": "+1/-1", "above_valence_band_eV": 1.44, "below_conduction_band_eV": 1.54}]}, "structure": {"cell": {"a": 3.685, "c": 36.643}, "sites": [["Mg", "3a", 0, 0, 0], ["Al", "6c", 0, 0, 0.2369], ["S", "6c", 0, 0, 0.1224], ["S", "6c", 0, 0, 0.2957]], "relaxed_in": "r²SCAN+rVV10", "starting_structure": "a calculated one from the Materials Project"}, "ground_state": {"method": "r²SCAN+rVV10", "program": "our DFT code", "energy_above_hull_meV_per_atom": 38, "magnetic_order": "none"}, "notes_on_the_results": {"notes": ["VASP then ran HSE06 on three of the defect's structures and on the perfect cell, with the atoms held. Those are the states that were stable in r²SCAN or might become so, and the hybrid hasn't tested any other charge. The valence-band top is the perfect cell's highest level, moved by r²SCAN's step from its k-point to the true top, and the gap of 3.0 eV is HSE06's by our DFT code.", "As the Fermi level rises through the gap, the defect's charge goes from +1 to −1. (+1/−1) lies 1.44 eV above the valence-band top and 1.54 eV below the conduction-band bottom. It takes more than one electron at once (negative U), and there the charge 0 lies 1.21 eV higher.", "Counting from the valence-band top, the study from r²SCAN+rVV10's energies, in the same gap, has (+1/−1) at 1.40 eV.", "At a charge of +1, it has 1 S at 1.36 Å. At a charge of −1, it has 3 Al at 1.88 Å.", "HSE06 often makes so wide a gap too narrow, by a few tenths of an eV or, in the widest, by over 2 eV, so levels may lie further from one edge or both than is given, and one just inside the true gap may be missed.", "The remaining notes are on the crystal's structure and ground state.", "The crystal lies 38 meV per atom above another structure of this formula, a measured one (COD 1536643) in space group Pnma."]}, "run_times": {"this_property": ["Our DFT code, r²SCAN single point, 2 runs (7 atoms): 4 s (100 k-points) and 5 s (256 k-points) on 4 vCPUs (AMD EPYC).", "Our DFT code, r²SCAN single point with band energies, 2 runs (7 atoms, 100 k-points): 4 s (bands at 19 k-points) and 5 s (bands at 59 k-points) on 4 vCPUs (AMD EPYC).", "Our DFT code, HSE06 single point with band energies (7 atoms, 100 k-points, bands at 2 k-points): 28 s on 16 vCPUs (AMD EPYC).", "Our DFT code, r²SCAN single point with band energies (7 atoms, 128 k-points, bands at 4 k-points): 8 s on 4 vCPUs (AMD EPYC).", "Our DFT code, r²SCAN DFPT Γ-point phonons, permittivity and Born charges with their ground state (7 atoms, 121 k-points, further k-points of its own for the field's response): 15 s on 16 vCPUs (AMD EPYC).", "pydefect, finite-size charge corrections, 21 runs: 1 to 3 s each on 4 vCPUs (AMD EPYC), summing to 46 s.", "Its runs, timed or not, include those on the perfect crystal, and the semilocal search for the defect's structures."]}}